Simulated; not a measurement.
{"formula": "BaB6", "space_group": "Pm-3m", "property": "the elastic constants, and the bulk, shear and Young's moduli", "method": {"name": "small strains, starting from the crystal as relaxed in BLYP", "program": "our DFT code", "run_in": "BLYP", "as_run": ["Our DFT code strained the relaxed crystal, in BLYP."], "in_general": "The cell is strained slightly along each independent direction, its atoms are relaxed, and the elastic constants are read from the stresses, in the ground state's own method and magnetic order. The moduli are Hill's means for a dense polycrystal at 0 K. They say how a perfect crystal gives at first, and nothing of when it yields or breaks. Our DFT code, VASP or ABINIT gives the forces and stresses, and our own scripts fit the constants to them. Outside our DFT code they also relax the atoms, and they correct VASP's stress for its cutoff."}, "notes": ["Our DFT code strained the relaxed crystal, in BLYP."], "values": {"bulk_modulus_in_GPa": 137, "shear_modulus_in_GPa": 124, "Young's_modulus_in_GPa": 286}, "structure": {"cell": {"a": 4.304}, "sites": [["Ba", "1a", 0, 0, 0], ["B", "6f", 0.2061, 0.5, 0.5]], "relaxed_in": "BLYP", "starting_structure": "a measured one from the Crystallography Open Database"}, "notes_on_the_results": {"notes": ["Elastic constants in GPa (atoms relaxed under strains of about 1%): C₁₁ = 357, C₁₂ = 26.6, C₄₄ = 102.", "A polycrystal, by Hill's mean: bulk modulus 137 GPa, shear modulus 124 GPa, Young's modulus 286 GPa, Poisson's ratio 0.15."]}, "run_times": {"this_calculation": ["Our DFT code, BLYP relaxation in a fixed cell for the elastic constants, 2 runs (7 atoms, 16×16×16 k-mesh, 3 steps): 10 to 13 s each on 16 vCPUs."]}}